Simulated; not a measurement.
{"formula": "Nd3Tb(PO4)4", "space_group": "Cm", "property": "relaxed structure and formation energy", "method": {"name": "r²SCAN", "program": "our DFT code", "known_error": "On compounds of trivalent lanthanides with 4f in the core in our tests, it missed measured volumes by 1.5% and five formation enthalpies by 0.1 eV per atom on average. Its competing phases and elements may have used any of our builds. Put on one zero, their energies agreed within 0.13 meV per atom in nine of ten, but about one magnetic run in fifty ended in another state."}, "notes": ["A learned potential took the relaxation's first steps, and DFT finished it. No distortion of lower symmetry was looked for, except any that an order of spins or orbitals brings, so the crystal may be unstable against one.", "The hull is built from a list of measured and predicted phases of these elements, in the same method. Most of those were relaxed by a learned potential and then loosely by DFT, which in a few left the potential's cell as it was.", "A label such as Nd1 counts that element's sites, in the structure's order.", "Our list of phases has no other structure of this formula, so none was compared.", "Nd and Tb are calculated as trivalent, with their 4f electrons held in the core, so those moments and levels are left out. Their PAW files are pslibrary's, regenerated with an added f projector that was set by agreement with VASP.", "Holding 4f in the core leaves false steps in formation energy from one lanthanide to the next. In our tests against measurement, and relative to La₂O₃, the sesquioxides in plain r²SCAN are bound too weakly by 0.4 eV for each Pr, 0.25 for Nd and 0.1 for Sm, and too strongly by up to 0.1 for Tb to Er and 0.2 for Tm. Gd's and Lu's, with 4f in the valence, are 0.15 and 0.2 too weak on that scale. The steps are smaller in alloys. The energy above the hull mostly cancels these steps. A frozen 4f shell overstates the lanthanides' contraction. In our r²SCAN tests against measured cells, insulators' volumes were typically 2% too large with Pr or Nd and 1 to 2% too small with Dy to Tm, against 0.5% too large with Y, La or Lu. Tb's filled 4f level can really lie above the anions' bands, and narrow the gap greatly. Tb₂O₃'s measured optical gap is 3.8 eV (quoted by Gillen et al., arXiv:1208.0503), while in our test HSE06 gave 5.1 with Tb's 4f shell frozen.", "The gap in r²SCAN is usually too narrow, unless a real 4f level lies inside it."], "caution": "Some of these results are doubtful; see the notes after them.", "values": {"formation_energy_eV_per_atom": -3.253, "energy_above_hull_meV_per_atom": 19, "band_gap_eV": 6.24, "density_g_per_cm3": 5.23, "volume_Å3_per_atom": 12.86, "magnetic_order_without_4f_moments": "none", "dimensions_of_bonding": 3, "is_polar": true, "nearest_neighbours_Å": {"P–O": 1.54, "Tb–O": 2.35, "Nd–O": 2.39}, "neighbours": {"Nd1, Nd2 and Nd3": "8 O at 2.39 to 2.49 Å", "Tb": "8 O at 2.35 to 2.41 Å [distorted TbO₈ triangular dodecahedron]", "P1, P2, P3 and P4": "4 O at 1.54 to 1.55 Å", "O1, O2, O3, O8, O9 and O11": "1 P at 1.54 to 1.55 Å and 2 Nd at 2.40 to 2.49 Å", "O4, O5, O6, O7, O10 and O12": "1 P at 1.54 to 1.55 Å, 1 Tb at 2.35 to 2.41 Å and 1 Nd at 2.39 to 2.48 Å"}, "shortest_distances_of_other_pairs_Å": {"Nd–Tb": 3.85, "Nd–Nd": 3.86}, "lowest_mixture_of_other_formulas": [{"formula": "NdPO4", "space_group": "P2_1/c", "share_of_atoms": 0.75, "formation_energy_eV_per_atom": -3.257, "structure_is_from": "the Materials Project"}, {"formula": "TbPO4", "space_group": "I4_1/amd", "share_of_atoms": 0.25, "formation_energy_eV_per_atom": -3.314, "structure_is_from": "the Materials Project"}], "energy_above_that_mixture_meV_per_atom": 19}, "structure": {"cell": {"a": 9.386, "b": 7.074, "c": 9.385, "beta": 97.79}, "sites": [["Nd", "2a", 0, 0, 0], ["Nd", "2a", 0.1244, 0, 0.6239], ["Nd", "2a", 0.4991, 0, 0.4974], ["Tb", "2a", 0.6246, 0, 0.1232], ["P", "2a", 0.2513, 0, 0.2457], ["P", "2a", 0.3779, 0, 0.8763], ["P", "2a", 0.7479, 0, 0.7517], ["P", "2a", 0.8711, 0, 0.371], ["O", "2a", 0.2152, 0, 0.8849], ["O", "2a", 0.2414, 0, 0.4088], ["O", "2a", 0.3859, 0, 0.7132], ["O", "2a", 0.4144, 0, 0.2358], ["O", "2a", 0.7076, 0, 0.3773], ["O", "2a", 0.738, 0, 0.9145], ["O", "2a", 0.8781, 0, 0.2078], ["O", "2a", 0.9107, 0, 0.7419], ["O", "4b", 0.172, 0.3282, 0.6737], ["O", "4b", 0.1742, 0.1737, 0.1707], ["O", "4b", 0.4481, 0.3288, 0.4485], ["O", "4b", 0.4566, 0.1699, 0.9545]], "relaxed_in": "r²SCAN", "before_relaxation": {"source": "a guess, made by putting other elements into another crystal's structure, and relaxing or resizing it with learned potentials", "space_group": "Cm", "cell": {"a": 9.381, "b": 7.07, "c": 9.382, "beta": 97.84}, "sites": [["Nd", "2a", 0, 0, 0], ["Nd", "2a", 0.125, 0, 0.6237], ["Nd", "2a", 0.4996, 0, 0.4971], ["Tb", "2a", 0.6247, 0, 0.1231], ["P", "2a", 0.2514, 0, 0.2459], ["P", "2a", 0.3779, 0, 0.8762], ["P", "2a", 0.7484, 0, 0.7511], ["P", "2a", 0.8718, 0, 0.3708], ["O", "2a", 0.2146, 0, 0.884], ["O", "2a", 0.2425, 0, 0.4094], ["O", "2a", 0.3858, 0, 0.7127], ["O", "2a", 0.4148, 0, 0.2361], ["O", "2a", 0.7078, 0, 0.3769], ["O", "2a", 0.7385, 0, 0.9144], ["O", "2a", 0.878, 0, 0.2071], ["O", "2a", 0.9117, 0, 0.7422], ["O", "4b", 0.1721, 0.3281, 0.6726], ["O", "4b", 0.1736, 0.1735, 0.1704], ["O", "4b", 0.4493, 0.3287, 0.4486], ["O", "4b", 0.4567, 0.1701, 0.9549]]}}, "notes_on_the_results": {"notes": ["Through its 8 O, Nd1 shares edges with 1 Nd, 3 Tb and 2 P, and corners with 4 P. Through its 8 O, Nd2 shares edges with 4 Nd and 2 P, and corners with 4 P. Through its 8 O, Nd3 shares edges with 3 Nd, 1 Tb and 2 P, and corners with 4 P. Through its 8 O, Tb shares edges with 4 Nd and 2 P, and corners with 4 P. Through its 4 O, P1 shares edges with 2 Nd, and corners with 1 Nd and 3 Tb. Through their 4 O, P2 and P4 each share edges with 1 Nd and 1 Tb, and corners with 4 Nd. Through its 4 O, P3 shares edges with 2 Nd, and corners with 3 Nd and 1 Tb.", "The formation energy is relative to double hcp Nd, hcp Tb (taken without spin, though weak 5d moments would lower that metal by about 20 meV per atom in r²SCAN with 4f frozen), black P (measured enthalpies usually start from red P or else from white P, which lies higher) and O₂ molecules.", "The relaxed crystal is itself among the listed phases, one built by analogy with a form of Gd₃TbP₄O₁₆.", "No moments survive from a start with parallel spins.", "Whether the band gap is direct is left open, since the calculated cell is nearly 2 copies of a smaller one, whose bands it folds together."]}, "run_times": {"relaxation_and_ground_state": ["The learned potential PET-OMat, first guess at the structure, which DFT may not use (24 atoms): 10 s on 4 vCPUs (Intel Xeon).", "Our DFT code, r²SCAN single point (24 atoms, 30 k-points, spin-polarised): 47 s on 4 vCPUs (Intel Xeon).", "Our DFT code, r²SCAN single point (24 atoms, 128 k-points): 43 s on 16 vCPUs (Intel Xeon).", "Our DFT code, r²SCAN relaxation (24 atoms, 30 k-points, 5 steps): 20 s on 16 vCPUs (Intel Xeon).", "Our DFT code, r²SCAN single point with band energies, 3 runs (24 atoms, 30 k-points): from 20 s (bands at 30 k-points) to 22 s (bands at 78 k-points) on 16 vCPUs (Intel Xeon), summing to 62 s.", "Together these used 37 vCPU-minutes."]}}